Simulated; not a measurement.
{"material": "amorphous Sn₅₇In₄₃ oxide", "family": "amorphous oxide semiconductors", "design": {"base": "In", "second": "Sn", "second_percent": 57, "third": null, "third_percent": 0, "fourth": null, "fourth_percent": 0}, "nominal_atomic_percent": {"In": 15.44, "O": 64.09, "Sn": 20.47}, "method": "One cell of this glass, which learned potentials quenched from the melt and DFT then relaxed. One cell's values scatter about the glass's. Springs kept the hot anions from pairing. So fast a quench leaves more disorder than a real glass has, and the composition may really crystallise or unmix. VASP then calculated the cells in r²SCAN+rVV10 at one k-point, without spin. A cell counts as relaxed if no force is over 0.15 eV/Å. A learned potential proposes how the ions follow a strain or a field, and directions in which it slides are pinned. That can leave one cell's modulus a fifth too high. The moduli are Voigt's averages, an upper bound. Neighbours are counted within 1.32 times the cation's usual distance to its three nearest anions, and their means are over the cations. The mean bond length averages each kind of bond's median. The formation energy is from the elements' crystals and molecules, whose runs had their own cutoff and k-meshes, with no correction. The electrons' responses are plain r²SCAN's. ε∞ is from our DFT code, by perturbation theory on a 3×3×3 mesh, with the cells as VASP had relaxed them. The ions' part of κ is VASP's, with Born charges from a finite field at one k-point. The spectrum is VASP's, of independent electrons on a 3×3×3 mesh, with the empty bands raised by HSE06's shift. Tauc's line is fitted where α is 30,000 to 200,000 per cm, and no gap is given where it ends well below the cells' lowest transitions. The index is at 633 nm, from our DFT code's ε∞, with that spectrum's dispersion.", "check_against_measurements": {"summary": "Against measurements on dense films and bulk glasses of oxides and oxynitrides, this method's mean error, and its root-mean-square error in a change, were: density 1% low and 5% (45 cases); Young's modulus 18% low and 21% (29 cases); index 1% high and 3% (34 cases); dielectric constant κ 3% low and 37% (76 cases); Tauc gap 13% low and 23% (31 cases, and 1 with no value). Over amorphous materials of all sorts, they were 1% high and 2% for 50 bond lengths, and 1% high and 13% for 53 coordination numbers. No formation energy or thermal conductivity was compared. Those cases had ε∞ from VASP's finite field at one k-point, so the index and κ with our DFT code's ε∞ haven't been compared with measurements.", "properties": {"density": {"bar": "met", "least_change_taken_as_resolved": "12%"}, "Young's modulus": {"bar": "missed, with an error in a change of 21% (23% among films), against a bar of 11% and 64% for predicting no change", "least_change_taken_as_resolved": "26%"}, "refractive index": {"bar": "missed, with an error in a change of 4.1% among films, against a bar of 3.5% and 19% for predicting no change", "least_change_taken_as_resolved": "7%"}, "dielectric constant κ": {"bar": "missed, with an error in a change of 37% (45% among films), against a bar of 15% and 90% for predicting no change", "least_change_taken_as_resolved": "57%"}, "mean bond length": {"bar": "missed, with an error in a change of 2.7% among films, against a bar of 2% and 22% for predicting no change", "least_change_taken_as_resolved": "4%"}, "mean coordination number": {"bar": "missed, with an error in a change of 13% (15% among films), against a bar of 10% and 69% for predicting no change", "least_change_taken_as_resolved": "17%"}}}, "atoms_in_the_cell": {"In": 16, "O": 66, "Sn": 21}, "density_g_per_cm3": 6.579, "youngs_modulus_gpa": 108.822, "mean_coordination": 5.676, "mean_bond_length_angstrom": 2.102, "formation_energy_ev_per_atom": -1.758, "static_dielectric_constant": 14.418, "refractive_index": 2.129, "bulk_modulus_gpa": 113.338, "shear_modulus_gpa": 40.606, "electronic_dielectric_constant": 4.286, "hse06_gap_between_levels_at_gamma_ev": 2.347, "failures": [], "structure_from_the_learned_potential": {"cubic_cell_side_angstrom": 11.103, "positions_angstrom": {"In": [[9.467, 0.12, 2.089], [2.375, 7.208, 4.17], [8.012, 5.127, 4.3], [1.252, 9.612, 1.793], [2.031, 3.289, 3.756], [2.04, 5.421, 1.363], [9.583, 7.542, 1.489], [0.899, 2.024, 0.481], [4.433, 5.598, 10.493], [10.266, 1.946, 5.149], [7.084, 2.0, 3.145], [10.197, 5.205, 10.187], [4.975, 8.706, 8.484], [9.645, 8.136, 8.18], [5.777, 2.767, 8.868], [7.623, 10.996, 6.294]], "O": [[3.816, 0.502, 5.153], [8.986, 1.516, 6.672], [5.719, 10.135, 6.962], [6.549, 9.673, 10.008], [2.582, 4.533, 8.221], [2.077, 11.049, 6.991], [7.297, 8.272, 1.196], [4.218, 6.16, 4.936], [9.078, 8.85, 10.162], [6.16, 3.866, 4.207], [6.432, 2.706, 1.291], [5.711, 7.435, 6.984], [7.384, 1.319, 8.89], [10.625, 7.899, 6.323], [7.403, 3.754, 7.639], [4.746, 1.69, 3.136], [3.281, 4.065, 0.169], [10.024, 0.915, 9.334], [4.747, 1.744, 10.456], [0.742, 8.329, 3.459], [8.496, 4.274, 2.322], [8.503, 6.167, 0.164], [9.489, 9.282, 2.656], [1.126, 1.619, 4.519], [8.613, 9.941, 7.79], [0.082, 6.858, 9.1], [0.47, 2.001, 7.281], [9.877, 4.003, 4.647], [7.756, 6.318, 5.942], [5.037, 8.983, 4.186], [2.391, 8.937, 5.555], [10.967, 5.684, 1.102], [9.573, 6.638, 3.478], [8.088, 9.138, 5.171], [6.696, 10.939, 2.788], [10.236, 4.189, 8.192], [8.805, 3.554, 10.399], [9.052, 1.509, 3.467], [6.606, 6.635, 3.609], [3.702, 4.004, 2.702], [6.172, 4.452, 10.01], [2.82, 7.958, 8.471], [4.647, 10.47, 1.169], [5.53, 7.205, 9.805], [8.1, 6.756, 8.692], [3.99, 10.501, 8.972], [1.306, 5.3, 3.477], [0.627, 3.673, 10.369], [5.729, 5.399, 1.245], [10.822, 10.511, 5.031], [4.742, 2.025, 7.22], [2.622, 10.419, 3.161], [8.148, 0.176, 0.459], [3.413, 6.772, 2.406], [2.592, 6.583, 10.831], [1.843, 6.312, 6.133], [0.484, 9.381, 8.507], [5.033, 4.859, 7.69], [0.577, 3.204, 2.179], [2.812, 1.427, 1.164], [3.281, 3.493, 5.46], [0.179, 0.241, 1.227], [1.805, 1.166, 9.716], [6.563, 1.26, 5.111], [2.332, 9.657, 11.047], [0.232, 8.28, 0.577]], "Sn": [[1.471, 8.044, 10.111], [6.436, 7.937, 5.146], [6.583, 10.104, 0.981], [8.363, 10.758, 9.6], [1.425, 8.049, 7.045], [8.909, 2.636, 8.424], [4.388, 2.723, 1.205], [10.052, 8.63, 4.485], [0.612, 0.298, 8.367], [4.954, 2.429, 5.159], [1.722, 10.812, 4.938], [6.825, 5.696, 7.585], [1.013, 3.492, 8.442], [4.091, 0.157, 7.134], [7.405, 4.36, 0.567], [7.393, 7.675, 10.39], [10.492, 4.748, 2.856], [3.456, 5.203, 6.554], [3.434, 0.202, 10.726], [4.653, 10.727, 3.333], [4.955, 5.617, 3.093]]}}, "structure_relaxed_by_dft": {"cubic_cell_side_angstrom": 11.078, "positions_angstrom": {"In": [[9.503, 0.163, 2.08], [2.37, 7.224, 4.14], [7.999, 5.141, 4.261], [1.265, 9.593, 1.782], [2.021, 3.272, 3.716], [2.116, 5.48, 1.331], [9.557, 7.549, 1.433], [0.973, 2.068, 0.505], [4.167, 5.432, 9.902], [10.256, 1.996, 5.121], [7.076, 1.993, 3.168], [10.135, 5.21, 10.158], [4.971, 8.697, 8.491], [9.59, 8.064, 8.157], [5.829, 2.667, 8.88], [7.627, 10.971, 6.291]], "O": [[3.808, 0.523, 5.163], [9.029, 1.495, 6.663], [5.711, 10.138, 6.96], [6.518, 9.61, 10.023], [2.577, 4.636, 8.259], [2.063, 11.012, 6.994], [7.241, 8.191, 1.229], [4.229, 6.202, 4.949], [9.018, 8.736, 10.167], [6.118, 3.915, 4.254], [6.5, 2.54, 1.245], [5.759, 7.447, 6.992], [7.396, 1.245, 8.832], [10.574, 7.889, 6.294], [7.35, 3.713, 7.601], [4.767, 1.738, 3.169], [3.24, 4.07, 0.105], [10.006, 0.878, 9.321], [4.748, 1.754, 10.434], [0.728, 8.308, 3.425], [8.491, 4.233, 2.318], [8.428, 6.095, 0.19], [9.458, 9.284, 2.611], [1.147, 1.632, 4.563], [8.583, 9.87, 7.786], [0.096, 6.831, 9.033], [0.529, 2.031, 7.308], [9.881, 4.042, 4.64], [7.774, 6.302, 5.926], [4.989, 8.994, 4.205], [2.361, 8.91, 5.549], [10.95, 5.689, 1.063], [9.537, 6.647, 3.439], [8.066, 9.129, 5.146], [6.688, 10.893, 2.846], [10.191, 4.214, 8.14], [8.769, 3.514, 10.332], [9.037, 1.495, 3.49], [6.592, 6.661, 3.594], [3.639, 4.027, 2.681], [6.088, 4.387, 10.007], [2.835, 7.916, 8.406], [4.663, 10.451, 1.196], [5.445, 7.122, 9.782], [8.083, 6.663, 8.712], [3.981, 10.491, 8.977], [1.319, 5.312, 3.427], [0.597, 3.685, 10.343], [5.678, 5.07, 1.346], [10.79, 10.481, 4.988], [4.691, 2.063, 7.238], [2.61, 10.412, 3.166], [8.157, 0.12, 0.472], [3.455, 6.814, 2.4], [2.584, 6.578, 10.725], [1.789, 6.276, 6.096], [0.49, 9.357, 8.517], [4.957, 4.975, 7.753], [0.497, 3.148, 2.218], [2.883, 1.501, 1.203], [3.258, 3.523, 5.458], [0.234, 0.262, 1.211], [1.832, 1.155, 9.747], [6.586, 1.317, 5.163], [2.376, 9.628, 11.036], [0.238, 8.282, 0.547]], "Sn": [[1.472, 8.061, 10.06], [6.402, 7.949, 5.136], [6.597, 10.046, 1.042], [8.354, 10.674, 9.599], [1.388, 8.012, 7.029], [8.904, 2.612, 8.387], [4.46, 2.855, 1.169], [10.009, 8.609, 4.444], [0.639, 0.311, 8.395], [4.941, 2.441, 5.171], [1.711, 10.792, 4.942], [6.828, 5.67, 7.541], [0.997, 3.557, 8.43], [4.077, 0.173, 7.141], [7.377, 4.273, 0.565], [7.294, 7.581, 10.392], [10.481, 4.77, 2.826], [3.426, 5.229, 6.51], [3.463, 0.222, 10.755], [4.632, 10.74, 3.332], [4.952, 5.608, 3.107]]}}, "run_times": ["melt and quench on the learned potential PET-MAD-S 1.6, 2 runs (103 atoms): 4,149 to 4,386 s each on 16 vCPUs (AMD EPYC, Intel Xeon).", "r²SCAN response to a field in our DFT code, 4 runs (103 atoms): 30 to 40 s each on one H100."]}